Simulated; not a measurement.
{"formula": "SrLaAgTe3", "space_group": "P2_1/m", "property": "relaxed structure and formation energy", "method": {"name": "r²SCAN+rVV10", "program": "dft"}, "notes": ["The values with spin–orbit coupling rest on a further run, with no atom moved. All the others leave it out.", "The hull is built from a list of measured and predicted phases of these elements, in the same method. Most of those were relaxed by a learned potential and then loosely by DFT, which in a few left the potential's cell as it was.", "In our tests the cohesive energies of 22 transition metals missed by 0.4 eV per atom on average, and a compound carries its elements' errors in proportion.", "A label such as Te1 counts that element's sites, in the structure's order.", "Our list of phases has no other structure of this formula, so none was compared.", "r²SCAN+rVV10 puts Cu's and Ag's filled d levels too high, so such a compound's gap is typically 0.6 to 1.1 eV too narrow, and can close.", "With spin–orbit coupling a gap in r²SCAN+rVV10 is usually too narrow, so it needn't be nearer the real one than the gap without."], "caution": "Some of these results are doubtful; see the notes after them.", "values": {"formation_energy_eV_per_atom": -1.475, "energy_above_hull_meV_per_atom": 26, "cohesive_energy_eV_per_atom": 4.28, "band_gap_eV": 0.98, "gap_is_direct": false, "least_direct_gap_eV": 1.0, "density_g_per_cm3": 5.89, "volume_Å3_per_atom": 33.71, "magnetic_order": "none", "formation_energy_with_spin_orbit_eV_per_atom": -1.468, "band_gap_with_spin_orbit_eV": 0.88, "least_direct_gap_with_spin_orbit_eV": 0.93, "dimensions_of_bonding": 3, "is_polar": false, "nearest_neighbours_Å": {"Ag–Te": 2.86, "La–Te": 3.16, "Sr–Te": 3.36}, "neighbours": {"Ag": "4 Te (1 at 2.86, 2 at 2.88 and 1 at 2.92 Å), 2 Ag at 2.94 Å, 1 Sr at 3.71 Å and 2 La at 3.73 Å [AgTe₄ tetrahedron, angles 94 to 119°]", "Sr": "7 Te at 3.36 to 3.64 Å and 1 Ag at 3.71 Å", "La": "6 Te at 3.16 to 3.26 Å and 2 Ag at 3.73 Å [LaTe₆ octahedron, angles 86 to 96°]", "Te1": "1 Ag at 2.86 Å, 2 La at 3.20 Å and 3 Sr (2 at 3.39 and 1 at 3.64 Å)", "Te2": "3 La (2 at 3.21 and 1 at 3.26 Å) and 2 Sr at 3.36 Å", "Te3": "3 Ag (2 at 2.88 and 1 at 2.92 Å), 1 La at 3.16 Å and 2 Sr at 3.41 Å"}, "lowest_mixture_of_other_formulas": [{"formula": "LaTe2", "space_group": "P4bm", "share_of_atoms": 0.5, "formation_energy_eV_per_atom": -1.642, "structure_is_from": "the Materials Project"}, {"formula": "SrTe", "space_group": "Fm-3m", "share_of_atoms": 0.333, "formation_energy_eV_per_atom": -2.04, "structure_is_from": "the Materials Project"}, {"formula": "Ag", "share_of_atoms": 0.167}], "energy_above_that_mixture_meV_per_atom": 26}, "structure": {"cell": {"a": 9.247, "b": 4.5, "c": 9.975, "beta": 102.93}, "sites": [["Ag", "2e", 0.0811, 0.25, 0.0774], ["Sr", "2e", 0.1874, 0.25, 0.7402], ["La", "2e", 0.6767, 0.25, 0.6704], ["Te", "2e", 0.0883, 0.25, 0.3659], ["Te", "2e", 0.5722, 0.25, 0.3354], ["Te", "2e", 0.7572, 0.25, 0.9958]], "relaxed_in": "r²SCAN+rVV10", "before_relaxation": {"source": "a calculated one from the Open Quantum Materials Database", "space_group": "P2_1/m", "cell": {"a": 8.67, "b": 4.517, "c": 10.739, "beta": 103.92}, "sites": [["Ag", "2e", 0.0818, 0.25, 0.0853], ["Sr", "2e", 0.2413, 0.25, 0.7951], ["La", "2e", 0.6985, 0.25, 0.661], ["Te", "2e", 0.0422, 0.25, 0.3402], ["Te", "2e", 0.5706, 0.25, 0.3503], ["Te", "2e", 0.7292, 0.25, 0.965]]}}, "notes_on_the_results": {"notes": ["DFT reaches this structure both by itself and after a learned potential has taken the relaxation's first steps. No distortion of lower symmetry was looked for, except any that an order of spins or orbitals brings, so the crystal may be unstable against one.", "The crystal's relaxation moved far from the starting structure.", "Through its 4 Te, Ag shares edges with 2 Ag, 3 Sr and 2 La, and corners with 2 Ag (Ag–Te–Ag 103°), 3 Sr and 1 La. Through its 7 Te, Sr shares faces with 2 Sr, edges with 3 Ag, 2 Sr and 4 La, and corners with 3 Ag and 6 La. Through its 6 Te, La shares edges with 2 Ag, 4 Sr and 4 La, and corners with 1 Ag and 6 Sr.", "The formation energy is relative to fcc Ag, fcc Sr (ferromagnetic in r²SCAN+rVV10, unlike the real metal; the moments lower that metal by about 8 meV per Sr atom), double hcp La and trigonal Te.", "No moments survive from a start with parallel spins.", "The band gap is indirect, from Γ to the zone-boundary point k = (0, 0, 0.5). The least direct gap lies at the zone-boundary point k = (0, 0, 0.5). Here k is in the reciprocal axes of the conventional cell."], "on_the_method": {"known_error": "On compounds with a large volume per atom in our tests, it missed measured formation enthalpies by 0.06 eV per atom and volumes by 1.7% on average. Its competing phases and elements may have used any of our builds. Put on one zero, their energies agreed within 0.13 meV per atom in nine of ten, but about one magnetic run in fifty ended in another state."}}, "run_times": {"relaxation_and_ground_state": ["The learned potential PET-MAD, first guess at the structure, which DFT may not use (12 atoms): 13 s on 4 vCPUs (Intel Xeon).", "r²SCAN+rVV10 single point, 3 runs (12 atoms): from 18 s (36 k-points) to 27 s (30 k-points, spin-polarised) on 4 vCPUs (AMD EPYC), summing to 67 s.", "r²SCAN+rVV10 single point (12 atoms, 100 k-points): 10 s on 16 vCPUs (AMD EPYC).", "r²SCAN+rVV10 relaxation, 4 runs (12 atoms): from 7 s (18 k-points, 2 steps) to 12 s (18 k-points, 7 steps) on 16 vCPUs (AMD EPYC), summing to 43 s.", "r²SCAN+rVV10 single point with band energies, 3 runs (12 atoms, 60 k-points): from 9 s (bands at 24 k-points) to 12 s (bands at 124 k-points) on 16 vCPUs (AMD EPYC), summing to 31 s.", "r²SCAN+rVV10+SOC single point with band energies, 2 runs (12 atoms, 36 k-points): 19 s (with a search for the band edges over many further k-points) and 28 s (bands at 12 k-points) on 16 vCPUs.", "Together these used 40 vCPU-minutes."]}}